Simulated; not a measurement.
{"formula": "Sr2CaGa2", "space_group": "R-3m", "property": "Bader charges", "method": {"name": "r²SCAN, with Bader's analysis of the density", "program": "our DFT code", "known_error": "In our tests on over 100 crystals, our DFT code's and VASP's mean charges of an element differed by 0.01 e in the median, and by about 0.3 e at most, in perchlorates, where our DFT code's match a calculation with all the electrons."}, "notes": ["A Bader charge is not an oxidation state: in a salt it's usually smaller, and in an alloy it also counts how the atoms share the space.", "Our own script averages the atoms' charges, and gives any maximum of the density on a bond between two like atoms of a non-metal or metalloid to those atoms.", "Electrons between the atoms, as in an electride, count as an atom's unless the density has a maximum there."], "structure": {"cell": {"a": 5.531, "c": 17.286}, "sites": [["Sr", "6c", 0, 0, 0.2325], ["Ca", "3a", 0, 0, 0], ["Ga", "6c", 0, 0, 0.4273]], "relaxed_in": "r²SCAN", "starting_structure": "a calculated one from the Alexandria database"}, "values": {"mean_charges_e": {"Sr": 1.19, "Ca": 1.12, "Ga": -1.75}, "mean_basin_volumes_Å3": {"Sr": 22.8, "Ca": 20.4, "Ga": 43.3}}, "ground_state": {"method": "r²SCAN", "program": "our DFT code", "energy_above_hull_meV_per_atom": 55, "magnetic_order": "none"}, "run_times": {"this_property": ["Our DFT code, r²SCAN single point with Bader charges (5 atoms, 675 k-points): 11 s on 4 vCPUs (AMD EPYC)."]}}